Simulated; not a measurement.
{"formula": "ScTiSbO6", "space_group": "P-31c", "property": "doping limits", "method": {"name": "r²SCAN supercells of the charged native defects, at one k-point, relaxed in VASP, given their energies by single points in our DFT code, corrected for their size, and set against HSE06's band edges", "program": "VASP 6.6.1 for the supercells' structures, with our DFT code for their energies, our DFT code for the band edges and the permittivity, and pydefect 0.10.1 for the correction", "known_error": "Where two crystals' limits differed by 0.75 eV or more, the one with the lower value had reached the higher measured carrier density in 26 of 26 p-type pairs, mostly against three oxides, and 36 of 47 n-type ones, and in wide gaps the limits can be too hopeful by 0.7 eV or more. Those tests had VASP's energies for the supercells, and not our DFT code's. The cells weren't relaxed again in our DFT code, which would usually change the energies only slightly."}, "notes": ["The limits are from vacancies of Sc, Ti, Sb and O; interstitial Sc, Ti, Sb and O; the antisites O on Sc, O on Ti, O on Sb, Sc on O, Ti on O, Ti on Sc, Sb on O, Sb on Sc, Sb on Ti, Sc on Ti, Sc on Sb and Ti on Sb. Net charges are in brackets, with any spin. With its electrons paired, each is taken at its usual charges, or, if it has none, at growing charges of both signs, up to one that is too great for it, and beyond 4 only as far as its ions' full charges lead. Unpaired electrons are tried where one of those states has a level for them. A listed state needn't be the defect's stable one anywhere in the gap, and at a high charge may include carriers that the host traps beside it. The supercell has 72 atoms, and its images lie 10.2 Å apart. There, at one mean-value k-point, away from Γ, VASP relaxed 109 defect structures with PBEsol, and then, with r²SCAN, each defect's best at each charge that it held. A relaxation stops, often at its first step in the second functional, once it is predicted to gain under 4 meV more in the first or 8 meV in the second, and that gain is counted. One that runs out of steps may have up to 50 meV left. The size correction (after Kumagai and Oba) uses a static permittivity of 27 to 28 by axis.", "A limit is the Fermi level at which the first of these native defects costs nothing, and says nothing of whether a dopant dissolves or is shallow.", "The remaining notes are on the crystal's structure and ground state.", "In a wide-gap oxide of Ti, V, Nb, Ta, Mo or W, the gap in r²SCAN is typically 0 to 15% below the measured edge of absorption, by our tests."], "caution": "Some of these results are doubtful; see the notes after them.", "structure": {"cell": {"a": 5.103, "c": 9.12}, "sites": [["Sc", "2b", 0, 0, 0], ["Ti", "2c", "1/3", "2/3", 0.25], ["Sb", "2d", "2/3", "1/3", 0.25], ["O", "12i", 0.0025, 0.3497, 0.1334]], "relaxed_in": "r²SCAN", "starting_structure": "a calculated one from the Alexandria database"}, "values": {"host_band_gap_eV": 4.44, "p_type_limit_above_valence_band_eV": 2.4, "n_type_limit_below_conduction_band_eV": 1.6, "growth_for_these_limits": "the best for each doping"}, "ground_state": {"method": "r²SCAN", "program": "our DFT code", "energy_above_hull_meV_per_atom": 58, "magnetic_order": "none"}, "notes_on_the_results": {"notes": ["With the donors and the acceptors in one growth, its two limits cross, so at every Fermi level some native defect's formation energy is below zero, and by these energies the crystal would disorder or decompose in that growth.", "Aligned by the mean electrostatic potential, HSE06's valence-band top lies 0.73 eV below r²SCAN's, and its conduction-band bottom 0.53 eV above r²SCAN's, whose gap is 3.17 eV with the supercell's settings. These values leave out spin–orbit coupling, which hardly changes the ground state's gap. HSE06 can make a gap this wide too narrow, and both limits too hopeful. In our tests the limits were up to 0.7 eV too hopeful in main-group oxides and nitrides, and the gaps fell shortest in salts, while those of titanates and a tantalate were about right. The chemical potentials are bounded by the crystal's competing phases, calculated in our DFT code with r²SCAN at 0 K, and by O₂ at 1000 K and 1 bar, with free energies from CODATA and the NIST-JANAF tables. Any lower form of its own formula is ignored. These energies put the crystal 58 meV per atom above its competing phases of other formulas, so it is taken as level with them, which narrows the chemical potentials' range or fixes them. No growth is in equilibrium with so unstable a crystal. Its own atoms' chemical potentials are on average 0.06 eV higher than those that are used, and one element's may be many times that, which could shift a limit either way.", "The formation energies and limits are from single points in our DFT code with r²SCAN, at the same k-point, on the structures that VASP relaxed in that functional. The elements' energies are our DFT code's too, as the chemical potentials are. The structures, the spins and the orbitals that decide which states count are VASP's. So are r²SCAN's own gap and band edges above.", "p-type limit: 2.40 eV, counted from the valence-band top into the gap. With the Fermi level there, Sb on Ti (+) costs nothing. This is with chemical potentials, counted from the elements at 0 K, of −8.03 eV for Sc, −7.78 eV for Ti, −2.90 eV for Sb and −1.10 eV for O, in equilibrium with O₂ gas at 1000 K and 1 bar, solid TiO₂ from the Materials Project, solid ScSbO₄ from OQMD and solid Sc₁₁Sb₃O₂₄ (structure by analogy). The limit depends on how stable solid ScSbO₄ and solid Sc₁₁Sb₃O₂₄ really are, for which only a predicted structure was used.", "In that growth, with the Fermi level at the valence-band top, the formation energies, in the order in which the donors would pin it, are −2.40 eV for Sb on Ti (+), −4.09 eV for Sb on Sc (2+), −7.22 eV for interstitial Ti (4+), −4.90 eV for interstitial Sc (3+), −7.91 eV for interstitial Sb (5+), −1.51 eV for Ti on Sc (+), −9.01 eV for Sb on O (6+, spin 1/2), −10.06 eV for Sb on O (7+), −4.16 eV for interstitial Ti (3+, spin 1/2), −7.90 eV for Ti on O (6+), −2.30 eV for the O vacancy (2+), −5.68 eV for Ti on O (5+, spin 1/2), −5.61 eV for Sb on O (5+), an uncertain amount for Sb on O (4+, spin 1/2), −5.24 eV for Sc on O (5+), −4.12 eV for Ti on O (4+), −3.33 eV for interstitial Sb (4+, spin 1/2), −3.26 eV for Sc on O (4+, spin 1/2), −0.68 eV for Sb on Sc (+, spin 1/2), −1.66 eV for Sc on O (3+), −1.36 eV for interstitial Sb (3+), an uncertain amount for Sb on O (3+), −1.04 eV for Ti on O (3+, spin 1/2), 0.35 eV for the O vacancy (+, spin 1/2), 1.69 eV for Sc on O (2+, spin 1/2), 2.51 eV for Ti on O (2+), 2.87 eV for Sb on O (2+, spin 1/2), 5.50 eV for Sc on O (+), 6.34 eV for Sb on O (+), 6.98 eV for O on Sc (+) and 7.55 eV for O on Ti (+, spin 1/2). Where an amount is called uncertain, the potentials at the distant atoms, on which its correction for the supercell's size is aligned, disagree among themselves. Sb on Ti (+) has 6 O at 1.98 Å, where Ti had 6 O at 1.97 Å.", "n-type limit: 1.60 eV, counted from the conduction-band bottom into the gap. With the Fermi level there, Ti on Sb (−) costs nothing. This is with chemical potentials, counted from the elements at 0 K, of −6.91 eV for Sc, −6.05 eV for Ti, −0.57 eV for Sb and −1.96 eV for O, in equilibrium with solid TiO₂ from the Materials Project, solid ScSbO₄ from OQMD, solid SbO₂ from the Materials Project and solid Sb₂O₃ from the Materials Project.", "In that growth, with the Fermi level at the conduction-band bottom, the formation energies, in the order in which the acceptors would pin it, are −1.60 eV for Ti on Sb (−), −2.18 eV for Sc on Sb (2−), −0.84 eV for Sc on Ti (−), −3.34 eV for the Sb vacancy (5−), −1.91 eV for the Sc vacancy (3−), −1.96 eV for the Ti vacancy (4−), −0.78 eV for O on Sb (7−), 0.10 eV for the Sb vacancy (4−, spin 1/2), 0.23 eV for O on Sb (6−, spin 1/2), 0.30 eV for O on Sb (5−), 1.00 eV for O on Ti (6−), 0.85 eV for the Ti vacancy (3−, spin 1/2), 1.48 eV for O on Sc (5−), 1.57 eV for O on Sb (4−, spin 1/2), 1.97 eV for O on Ti (5−, spin 1/2), 1.86 eV for O on Ti (4−), 1.22 eV for interstitial O (2−), 1.87 eV for O on Sc (3−), 3.52 eV for O on Sb (3−), 3.75 eV for O on Ti (3−, spin 1/2), 4.09 eV for O on Sc (2−, spin 1/2), 5.38 eV for O on Ti (2−), 5.78 eV for O on Sb (2−, spin 1/2), 3.01 eV for interstitial O (−, spin 1/2), 7.19 eV for Sb on O (−), 7.20 eV for O on Sc (−), 8.06 eV for O on Ti (−, spin 1/2) and 8.75 eV for O on Sb (−). Where a defect costs more at a greater charge, by these energies it never takes that charge with the Fermi level in the gap. Ti on Sb (−) has 6 O at 1.96 Å, where Sb had 6 O at 1.98 Å.", "O on Sc (3+), O on Sc (2+), O on Ti (2+) and O on Sb (+) are left out, since each doesn't hold that charge here, and takes electrons from the valence band or from distant atoms. O on Sc (4−), Sc on O (−), Ti on O (2−), Ti on O (−), Sb on O (3−), Sb on O (2−) and Sb on Ti (−) are left out, since each doesn't hold that charge here, and gives electrons to the conduction band or to distant atoms. Whether a defect holds a charge was tested only in PBEsol or r²SCAN, so a state that is left out might be held with the Fermi level between r²SCAN's band edge and HSE06's. A hole or an electron in a wide orbital that is made of a band's own states is taken to move with that band's edge from r²SCAN to HSE06. The formation energies above include that change, which is 0.53 eV for Sb on O (4+, spin 1/2) and 0.73 eV for the Sb vacancy (4−, spin 1/2)."]}, "run_times": {"this_property": ["Our DFT code, r²SCAN single point (18 atoms, 48 k-points): 11 s on 4 vCPUs (Intel Xeon).", "Our DFT code, HSE06 single point with band energies (18 atoms, 32 k-points, bands at 1 k-point): 31 s on 16 vCPUs (Intel Xeon).", "Our DFT code, r²SCAN single point with band energies (18 atoms, 144 k-points, bands at 4 k-points): 23 s on 4 vCPUs (Intel Xeon).", "Our DFT code, r²SCAN DFPT Γ-point phonons, permittivity and Born charges with their ground state (18 atoms, 48 k-points, further k-points of its own for the field's response): 26 s on 16 vCPUs (AMD EPYC).", "pydefect, finite-size charge corrections, 169 runs: 1 to 4 s each on 4 vCPUs, summing to 5.5 min.", "Our DFT code, r²SCAN single point, 60 runs (1 k-point): from 30 s (72 atoms, spin-polarised, charged cell) to 3.1 min (71 atoms, spin-polarised, charged cell) on 4 vCPUs (Intel Xeon), summing to 68 min.", "Its runs, timed or not, include those on the perfect crystal, and any on an element, but not those behind its hull of competing phases."]}}